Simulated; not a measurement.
{"step": "HCOOH* → COOH* + H*", "covered_by": "CH2CHCH2*, 3 in the cell, or 2.8 a nm²", "face": "Rh(211)", "about": "Part of a network of reactions for the thermal atomic layer deposition of Rh on itself. The slab was cut from the crystal at rev-vdW-DF2's lattice (a = 3.811 Å), and is 8.4 Å thick, with its lowest 50% of atoms held. It has (111) terraces three atoms wide, between (100) steps. In rev-vdW-DF2's tests of this slab with Cl, CO and an adatom, a finer k-mesh than the energies' moved an energy of adsorption by up to 0.02 eV (1.3%), a wider cell (where the site was the same) by 0.006 eV (0.4%), and more held layers by 0.03 eV (1.7%), where the percentages are of those energies' mean size. The clean slab has no moment in rev-vdW-DF2, but r²SCAN+rVV10 has a magnetic state that is 2 meV an atom lower, which isn't used.", "method": "Plane-wave PAW DFT in our DFT code. rev-vdW-DF2 made the structures and vibrations, from starts that learned potentials proposed, and r²SCAN+rVV10, optB88-vdW and RPBE are single points on those structures. optB88-vdW is close kin to rev-vdW-DF2, so their agreement shows little. RPBE has no dispersion, so it binds large fragments too weakly, to the slab and to each other. A star marks what is adsorbed. Energies are electronic, with no zero-point energy unless they say so. PET-MAD ran with D3 dispersion. The slab is Rh72, with its lowest 36 atoms held, in a cell of 1.07 nm² by 25 Å, with a dipole correction. Its k-mesh is 2×2 shifted for structures and 3×3 for energies, which are extrapolated from a Gaussian smearing of 0.2 eV. Each energy had a search for lower electronic states. rev-vdW-DF2's also tested for a magnet, and the other methods have spin only where it found one. In a bond or a structure the slab's atoms are marked (s) and the layer's (l), and z is from the slab's highest atom under the layer alone. Atoms count as bonded within 1.22 times the sum of their covalent radii plus 0.1 Å, and hollows of different stacking aren't told apart. Wavenumbers are with the slab held still, so by the reduced mass the stretch of a bond to one of its atoms is too low, by up to about half where that atom is much the lighter. The layer is held still too, so the stretch of a heavy atom's bond to one of its light atoms can be several times too low. The layer's copies are spectators, and whatever the equation names is added to them. Every structure has that same count, which stay whole on the slab but are arranged anew, and its energy is taken against the layer alone, as its own search arranged it, which needn't be the lowest way. What is added can squeeze the spectators into the rest of a small cell, which can cost more than on a wide face at this coverage. Only a metal atom that is added, bare or in a complex, may bond to spectators, and not if one of its ligands is their like. Any other bond to one counts as another species, and so as another step. Whether such a layer would form, or last at a process's temperature, isn't tested here. Each reactant and product is at its lowest found, in a cell of its own with the whole layer.", "the_layer_alone_in_rev-vdW-DF2": {"copies_by_their_bonds": {"C to 1 Rh (×3)": 3}}, "search": "The learned potential PET-MAD began 18 scans and 40 guesses with the bonds half made, tried tops in 64 further arrangements of the spectators, and refined the lowest. DFT tried 3 of its lowest paths, and a lower one may exist. Moves between sites, of the spectators too, are taken to be faster than the step.", "known_errors": ["Against 15 barriers of small molecules on Ru, Rh, Ir and NiAl, derived from measurements (three are those of functionals that match molecular beams, one of them RPBE), the mean absolute error was 0.41 eV (46% of the mean size) in rev-vdW-DF2, 0.50 (55%) in r²SCAN+rVV10, 0.35 (39%) in optB88-vdW and 0.16 (18%) in RPBE. On average rev-vdW-DF2 put the 7 from the gas 0.56 eV (77%) too low, the 5 splittings on the surface 0.29 eV (31%) too low and the 3 recombinations 0.28 eV (22%) too high. In rev-vdW-DF2, 29 differences between them of over 0.2 eV (0.87 on average) were 58% off, and 86% had the right sign. So rev-vdW-DF2 missed our pass mark (0.2 eV and 25%, with differences under 50% off and 85% right in sign). RPBE met it. Trends between faces are barely tested. No measured case had a halogen, a precursor or a large ligand, or was on Mo or a silicide.", "That check is of clean faces. Among spectators only two values were checked, water's binding among O on Ru and CO's barrier to burning among O on Rh (with 0.44 of a layer, against the measured 0.5), and the mean absolute error was 0.18 eV (20% of the mean size) in rev-vdW-DF2, 0.33 (37%) in r²SCAN+rVV10, 0.18 (21%) in optB88-vdW and 0.27 (30%) in RPBE. These are too few for a pass.", "A lower arrangement may exist. A fragment that is no step's reactant has seldom had such a start.", "Of 161 random states and tops on covered faces, a search twice as long from another seed found one lower by over 0.1 eV for 29 (18%), by 1.12 eV at most, and only a higher one for 25. It found one for 1 of the 2 that had none.", "In 14 random cases with no spin in the narrower cells, VASP's r²SCAN+rVV10 gave the saddles' heights over their two ends within 0.008 eV of this program's on average (1.0% of their mean size), and 0.04 eV at worst."], "outcome": "The top is a saddle that was converged on DFT's forces, with a negative curvature along its mode. DFT relaxations from its two sides gave the structures before and after it. Those could stop at 0.05 eV/Å, so either may be a shelf and no true minimum.", "top_above_the_reactants_eV": {"covered": {"rev-vdW-DF2": 0.28, "r²SCAN+rVV10": 0.21, "optB88-vdW": 0.35, "RPBE": 0.43, "range": "0.22 eV, 69% of their mean size (0.14 eV without RPBE)"}, "clean": {"rev-vdW-DF2": 0.16, "r²SCAN+rVV10": 0.08, "optB88-vdW": 0.23, "RPBE": 0.25}}, "top_above_the_free_molecule_eV": {"covered": {"rev-vdW-DF2": -0.3, "r²SCAN+rVV10": -0.57, "optB88-vdW": -0.3, "RPBE": 0.79, "range": "1.36 eV, 278% of their mean size (0.27 eV without RPBE)", "signs": "differ, but only by RPBE's"}, "clean": {"rev-vdW-DF2": -0.84, "r²SCAN+rVV10": -1.11, "optB88-vdW": -0.8, "RPBE": -0.13}}, "top_above_the_products_eV": {"covered": {"rev-vdW-DF2": 0.93, "r²SCAN+rVV10": 1.01, "optB88-vdW": 0.92, "RPBE": 0.95, "range": "0.09 eV, 9% of their mean size (0.09 eV without RPBE)"}, "clean": {"rev-vdW-DF2": 0.72, "r²SCAN+rVV10": 0.77, "optB88-vdW": 0.74, "RPBE": 0.74}}, "reaction_energy_eV": {"covered": {"rev-vdW-DF2": -0.65, "r²SCAN+rVV10": -0.8, "optB88-vdW": -0.56, "RPBE": -0.52, "range": "0.28 eV, 44% of their mean size (0.24 eV without RPBE)", "signs": "agree"}, "clean": {"rev-vdW-DF2": -0.56, "r²SCAN+rVV10": -0.69, "optB88-vdW": -0.51, "RPBE": -0.49}}, "rise_of_the_top_from_the_clean_face_eV": {"rev-vdW-DF2": 0.54, "r²SCAN+rVV10": 0.54, "optB88-vdW": 0.49, "RPBE": 0.92, "range": "0.43 eV, 69% of their mean size (0.05 eV without RPBE)", "signs": "agree"}, "rates": {"about": "By transition-state theory, at kT/h over the highest in free energy of the top and the two sides, with no tunnelling, diffusion or count of equivalent paths. Where two fragments meet, a constant is per site, and is to be multiplied by both coverages. The adsorbate's atoms vibrate harmonically on a rigid slab, with imaginary modes and those under 50 cm⁻¹ raised to that, which understates the entropy of what is loosely bound. They leave out the layer's own vibrations and the entropy of its arrangements.", "°C": [200, 300, 400], "forward": {"rev-vdW-DF2_zero_point_change_to_the_top_eV": -0.1, "rev-vdW-DF2_prefactor_over_the_top_at_300_°C_per_s": "1.7e+12", "log10_rate_constant_per_s": {"rev-vdW-DF2": [10.3, 10.7, 10.9], "r²SCAN+rVV10": [11.0, 11.3, 11.4], "optB88-vdW": [9.5, 10.0, 10.4], "RPBE": [8.7, 9.4, 9.8], "range": [2.3, 1.9, 1.6], "range_without_RPBE": [1.5, 1.3, 1.0]}}, "backward": {"rev-vdW-DF2_zero_point_change_to_the_top_eV": 0.0, "rev-vdW-DF2_prefactor_over_the_top_at_300_°C_per_s": "1.3e+13", "log10_rate_constant_per_s": {"rev-vdW-DF2": [3.1, 4.9, 6.2], "r²SCAN+rVV10": [2.3, 4.2, 5.6], "optB88-vdW": [3.3, 5.1, 6.3], "RPBE": [2.9, 4.7, 6.0], "range": [1.0, 0.9, 0.7], "range_without_RPBE": [1.0, 0.9, 0.7]}}, "from_the_gas": {"about": "Of an ideal gas that is trapped at every collision, and then either leaves or takes this step, on 15 sites a nm². It assumes a free way to where the path begins, which may be a ready hole in the layer, so the real chance may be orders of magnitude lower.", "collisions_per_site_and_s_at_10_Pa": [12000.0, 11000.0, 10000.0], "log10_chance_per_collision_if_the_way_in_is_free": {"rev-vdW-DF2": [-0.4, -0.9, -1.2], "r²SCAN+rVV10": [0.0, 0.0, -0.1], "optB88-vdW": [-0.4, -0.9, -1.2], "RPBE": [-11.9, -10.5, -9.4], "range": [11.9, 10.5, 9.3], "range_without_RPBE": [0.4, 0.9, 1.1]}}}, "in_rev-vdW-DF2": {"apart": {"HCOOH*": "O to 1 Rh", "H*": "H to 3 Rh", "COOH*": "O to 1 Rh; C to 1 Rh"}, "along_the_path": {"before": {"eV_against_the_top_on_the_structures_mesh": -0.15, "parting_C2–H3_Å": 1.12, "bonded": "O to 1 Rh; C to 1 Rh"}, "top": {"eV_against_the_top_on_the_structures_mesh": 0.0, "parting_C2–H3_Å": 1.43, "bonded": "O to 1 Rh; C to 1 Rh; H to 1 Rh"}, "after": {"eV_against_the_top_on_the_structures_mesh": -0.54, "parting_C2–H3_Å": 2.86, "bonded": "O to 1 Rh; C to 1 Rh; H to 3 Rh"}}, "at_the_top": {"bonds_to_the_slab_Å": {"O1–Rh(s)": [2.19], "C2–Rh(s)": [1.99], "H3–Rh(s)": [1.67]}, "own_bonds_Å": {"O1–C2": 1.26, "C2–O4": 1.36, "O4–H5": 0.98}, "bader_charge_e": -0.35, "bader_charges_e": {"O1": -1.12, "C2": 1.28, "H3": -0.01, "O4": -1.07, "H5": 0.56}, "work_function_eV": {"the_layer_alone": 4.25, "with_it": 4.1}, "wavenumbers_cm-1": "440i 58 114 154 260 323 509 620 730 743 1049 1256 1411 1767 3535", "to_the_nearest_spectators_Å": ["H3–H(l) 2.09", "H3–H(l) 2.23", "O1–H(l) 2.50"], "structure_Å": "O1 0.00 0.00 1.82; C2 0.94 -0.82 1.63; H3 0.57 -2.20 1.58; O4 2.04 -0.74 2.42; H5 1.93 0.07 2.97; Rh(s) -1.10 -0.12 -0.06; Rh(s) 0.95 -1.94 -0.02; H(l) 1.58 -3.83 2.42; H(l) -1.37 -3.25 1.88; H(l) -2.03 1.35 2.38"}}, "notes": ["In RPBE the reactant lies above the free molecule at this structure, so barriers and rates from that state mean little there."], "doubts": ["The barrier to getting through the layer from the gas has no estimate here, and may be what limits this step."], "run_times": ["a search for a fragment's layers with the learned potential PET-MAD (152 atoms): 5,100 s on 16 vCPUs (AMD EPYC).", "anneals by molecular dynamics, and relaxations with a learned potential, and not DFT (96 atoms): 37 s on one shared H100.", "relaxations with a learned potential, and not DFT (96 atoms): 2 s on one shared H100.", "rev-vdW-DF2 relaxation of a slab in our DFT code, 5 runs (96 atoms): 118 to 557 s each on 16 vCPUs (AMD EPYC).", "rev-vdW-DF2 single point on a slab in our DFT code, with a search for lower electronic states, 4 runs (96 to 101 atoms): 27 to 535 s each on 16 vCPUs (AMD EPYC, Intel Xeon).", "a search for a fragment's poses with the learned potential PET-MAD (77 atoms): 394 s on 16 vCPUs (AMD EPYC).", "a search for a step's saddles with the learned potential PET-MAD, 2 runs (77 to 101 atoms): 823 to 2,271 s each on 16 vCPUs (AMD EPYC).", "a search for a fragment's poses among spectators with the learned potential PET-MAD (101 atoms): 558 s on 16 vCPUs (Intel Xeon).", "rev-vdW-DF2 search for a saddle and its ends in our DFT code, with the learned potential PET-MAD choosing the steps (101 atoms): 1,107 s on 16 vCPUs (AMD EPYC).", "r²SCAN+rVV10 single point on a slab in our DFT code, with a search for lower electronic states, 2 runs (96 to 101 atoms): 281 to 517 s each on 16 vCPUs (Intel Xeon).", "optB88-vdW single point on a slab in our DFT code, with a search for lower electronic states, 2 runs (96 to 101 atoms): 61 to 161 s each on 16 vCPUs (AMD EPYC, Intel Xeon).", "RPBE single point on a slab in our DFT code, with a search for lower electronic states, 2 runs (96 to 101 atoms): 71 to 134 s each on 16 vCPUs (Intel Xeon).", "rev-vdW-DF2 force constants of an adsorbate by finite differences in our DFT code (101 atoms): 742 s on 16 vCPUs (Intel Xeon)."]}